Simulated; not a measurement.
{"formula": "AuScS2", "space_group": "R3m", "property": "Mössbauer parameters", "of": {"nucleus": "197Au"}, "method": {"name": "r²SCAN", "program": "dft", "known_error": "Those of linear gold(I) were 11 to 38% too small, and those of square-planar gold(III) up to 1.9 mm/s off, most of all where the measured one is near zero."}, "notes": ["Spin–orbit coupling is left out, which can move the gradients at and beside Au. In our tests it moved some heavy elements' by next to nothing, and Bi's in Bi₂Se₃ by over half.", "The line was fitted to shifts from −1.47 to +2.45 mm/s, so one outside that range may be further off."], "caution": "The crystal's structure or ground state is in some doubt; see the notes after the results.", "structure": {"cell": {"a": 3.737, "c": 20.407}, "sites": [["Au", "3a", 0, 0, 0], ["Sc", "3a", 0, 0, 0.1524], ["S", "3a", 0, 0, 0.4129], ["S", "3a", 0, 0, 0.886]], "relaxed_in": "r²SCAN", "starting_structure": "a guess, made by putting other elements into another crystal's structure, and relaxing or resizing it with learned potentials"}, "values": {"sites": {"Au": {"isomer_shift_mm_per_s": null, "quadrupole_splitting_mm_per_s": -2.37, "Vzz_1e21_V_per_m2": -22.4, "asymmetry": 0, "Vzz_axis": "along c (towards a neighbouring S)"}}}, "ground_state": {"method": "r²SCAN", "program": "dft", "energy_above_hull_meV_per_atom": 162, "magnetic_order": "none"}, "notes_on_the_results": {"notes": ["The parameters are for atoms at rest. Velocities are for the γ ray of 77.3 keV. The splitting has the sign of eQVzz, for the ground level's tabulated quadrupole moment Q of +547 mb (Stone, IAEA, INDC(NDS)-0833, 2021).", "At Au the isomer shift comes out as −2.51 mm/s.", "By Löwdin's projections in the DFT code, Au's d orbitals hold 9.77 electrons, and dxy + dx²−y² − (dxz + dyz)/2 − dz² is +0.12, with z along the axis of Vzz. These counts move charge from anions to cations, so they compare only between sites with like neighbours, and to about 0.03 electron. A positive imbalance makes Vzz more positive, but uneven p orbitals, which aren't counted, often outweigh it.", "The isomer shift is against a source in Pt, from the density at the nucleus by a straight line that is fitted to the measured shifts of 12 sites. It misses those by nearly a fifth of their range, so the shift isn't given as a value.", "The remaining notes are on the crystal's structure and ground state.", "Learned potentials relaxed some other structures of this formula and put them higher, and DFT didn't calculate them, so one may still be lower.", "At its size, the gap in r²SCAN is typically 20 to 40% too narrow, by our tests, and can be under half the real one."]}, "run_times": {"this_property": ["r²SCAN single point with electric field gradients (4 atoms, 500 k-points): 9 s on 4 vCPUs (Intel Xeon).", "r²SCAN single point (4 atoms, 500 k-points): 6 s on 4 vCPUs (AMD EPYC).", "Together these used 60 vCPU-seconds."]}}